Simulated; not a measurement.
{"step": "Hf(N(CH3)2)(NH2)* → Hf(NH2)* + N(CH3)2*", "face": "HfN(100)", "about": "Part of a network of reactions for the thermal atomic layer deposition of HfN on itself. The slab was cut from the crystal at rev-vdW-DF2's lattice (a = 4.529 Å), and is 6.9 Å thick, with its lowest 50% of atoms held and Hf and N outermost. In rev-vdW-DF2 it had the lowest surface energy of 6 endings with the film's own formula, of 6 low-index faces that aren't polar, each in its smallest cell. In rev-vdW-DF2's tests of this slab with Cl, CO and an adatom, a finer k-mesh than the energies' moved an energy of adsorption by up to 0.02 eV (1.1%), a wider cell (where the site was the same) by 0.01 eV (0.6%), and more held layers by 0.07 eV (3.0%), where the percentages are of those energies' mean size. Its low work function can bring the program's warning of density in the vacuum, but 7.5 Å more vacuum moved the energies of NH₃, NH₂ and Br by at most 0.001 eV (0.1% of their binding). Vibrations are taken on a rigid slab, so by the reduced mass the stretch of a bond to one of its N, other than H's, can be a quarter or more too low.", "method": "Plane-wave PAW DFT in our DFT code. rev-vdW-DF2 made the structures and vibrations, from starts that learned potentials proposed, and r²SCAN+rVV10, optB88-vdW and RPBE are single points on those structures. optB88-vdW is close kin to rev-vdW-DF2, so their agreement shows little, and RPBE has no dispersion, so it binds large fragments too weakly. A star marks what is adsorbed. Each fragment is alone in its cell on a clean face, where a film that grows is crowded and rough. Energies are electronic, with no zero-point energy unless they say so. The slab is Hf40N40, with its lowest 40 atoms held, in a cell of 1.03 nm² by 25 Å, with a dipole correction. Its k-mesh is 2×2 shifted for structures and 3×3 for energies, which are extrapolated from a Gaussian smearing of 0.2 eV. Each energy had a search for lower electronic states. rev-vdW-DF2's also tested for a magnet, and the other methods have spin only where it found one. Wavenumbers are with the slab held still, so by the reduced mass the stretch of a bond to one of its atoms is too low, by up to about half where that atom is much the lighter. Reactants and products are each at their lowest found, and apart, from runs that aren't among those timed here. Atoms count as bonded within 1.22 times the sum of their covalent radii plus 0.1 Å, and hollows of different stacking aren't told apart.", "search": "The learned potential PET-MAD began 36 scans and 80 guesses with the bonds half made, and refined the lowest, which it also tried at 24 other places. Another learned potential climbed from 32 copies of the lowest tops. DFT tried 2 of the lowest paths, and a lower one may exist. Moves between sites and conformers are taken to be faster than the step. One calculator jumped between all these structures, which is the likely cause of any warning on its trajectory's energy.", "known_errors": ["Against 15 barriers of small molecules on Ru, Rh, Ir and NiAl, derived from measurements (three are those of functionals that match molecular beams, one of them RPBE), the mean absolute error was 0.41 eV (46% of the mean size) in rev-vdW-DF2, 0.50 (55%) in r²SCAN+rVV10, 0.35 (39%) in optB88-vdW and 0.16 (18%) in RPBE. On average rev-vdW-DF2 put the 7 from the gas 0.56 eV (77%) too low, the 5 splittings on the surface 0.29 eV (31%) too low and the 3 recombinations 0.28 eV (22%) too high. In rev-vdW-DF2, 29 differences between them of over 0.2 eV (0.87 on average) were 58% off, and 86% had the right sign. So rev-vdW-DF2 missed our pass mark (0.2 eV and 25%, with differences under 50% off and 85% right in sign). RPBE met it. Trends between faces are barely tested. No measured case had a halogen, a precursor or a large ligand, or was on Mo or a silicide.", "In all 26 whole reactions that were checked against tabulated enthalpies (of metal halides, carbonyls and RuO₄), all four methods put the way from the gaseous precursor to the film too far uphill, by a mean 1.6 to 1.9 eV a molecule (47% to 57% of the mean size). Their spread doesn't show this error, and how it's shared among the steps is unknown.", "A random 162 steps were searched again on PET-MAD alone, about three times as hard and from another seed. In rev-vdW-DF2 its top was over 0.1 eV lower (about 14% of a typical barrier) in 24, and that much higher in 11. Only 10 of the lower ones were converged saddles that lead to the products, and those were at most 0.5 eV lower.", "As a test of the program alone, VASP made r²SCAN+rVV10 single points on the same structures for 1099 steps of smaller fragments without spin. Its barriers differed from our DFT code's by a mean 0.004 eV (0.6% of their mean size), and by at most 0.03."], "outcome": "The top is a saddle that was converged on DFT's forces, with a negative curvature along its mode. DFT relaxations from its two sides gave the structures before and after it. Those could stop at 0.05 eV/Å, so either may be a shelf and no true minimum.", "top_above_the_reactants_eV": {"rev-vdW-DF2": 1.74, "r²SCAN+rVV10": 1.84, "optB88-vdW": 1.72, "RPBE": 1.67, "range": "0.17 eV, 10% of their mean size (0.12 eV without RPBE)"}, "reaction_energy_eV": {"rev-vdW-DF2": 1.31, "r²SCAN+rVV10": 1.23, "optB88-vdW": 1.26, "RPBE": 1.0, "range": "0.31 eV, 26% of their mean size (0.08 eV without RPBE)", "signs": "agree"}, "rates": {"about": "By transition-state theory, at kT/h over the highest in free energy of the top and the two sides, with no tunnelling, diffusion or count of equivalent paths. Where two fragments meet, a constant is per site, and is to be multiplied by both coverages. The adsorbate's atoms vibrate harmonically on a rigid slab, with imaginary modes and those under 50 cm⁻¹ raised to that, which understates the entropy of what is loosely bound.", "°C": [200, 300, 400], "forward": {"rev-vdW-DF2_zero_point_change_to_the_top_eV": -0.06, "rev-vdW-DF2_prefactor_over_the_top_at_300_°C_per_s": "7.6e+12", "log10_rate_constant_per_s": {"rev-vdW-DF2": [-5.1, -1.9, 0.3], "r²SCAN+rVV10": [-6.2, -2.8, -0.4], "optB88-vdW": [-4.8, -1.7, 0.5], "RPBE": [-4.3, -1.3, 0.8], "range": [1.9, 1.5, 1.2], "range_without_RPBE": [1.4, 1.1, 0.9]}}, "backward": {"rev-vdW-DF2_zero_point_change_to_the_top_eV": -0.01, "rev-vdW-DF2_prefactor_over_the_top_at_300_°C_per_s": "2.7e+11", "log10_rate_constant_per_s": {"rev-vdW-DF2": [7.0, 7.8, 8.3], "r²SCAN+rVV10": [5.1, 6.2, 7.0], "optB88-vdW": [6.7, 7.5, 8.1], "RPBE": [4.5, 5.7, 6.5], "range": [2.5, 2.1, 1.8], "range_without_RPBE": [1.9, 1.6, 1.3]}}}, "in_rev-vdW-DF2": {"apart": {"Hf(N(CH3)2)(NH2)*": "Hf to 4 Hf and 1 N; N to 1 Hf (×2)", "Hf(NH2)*": "Hf to 4 Hf and 1 N; N to 1 Hf", "N(CH3)2*": "N to 1 Hf"}, "along_the_path": {"before": {"eV_against_the_top_on_the_structures_mesh": -0.96, "parting_Hf1–N6_Å": 2.24, "bonded": "Hf to 4 Hf and 1 N; N to 1 Hf (×2)"}, "top": {"eV_against_the_top_on_the_structures_mesh": 0.0, "parting_Hf1–N6_Å": 3.27, "bonded": "Hf to 4 Hf and 1 N; N to 1 Hf (×2)"}, "after": {"eV_against_the_top_on_the_structures_mesh": -0.29, "parting_Hf1–N6_Å": 4.0, "bonded": "Hf to 4 Hf and 1 N; N to 2 Hf; N to 1 Hf"}}, "at_the_top": {"bonds_to_the_slab_Å": {"Hf1–N(s)": [2.09], "Hf1–Hf(s)": [3.02, 3.09, 3.11, 3.13], "N6–Hf(s)": [2.25], "N11–Hf(s)": [2.3]}, "own_bonds_Å": {"C2–N6": 1.44, "N6–C7": 1.46, "Hf1–N11": 2.14}, "bader_charge_e": -0.54, "bader_charges_e": {"Hf1": 0.87, "C2": 0.33, "N6": -1.16, "C7": 0.33, "N11": -1.34}, "work_function_eV": {"clean": 2.87, "with_it": 2.83}, "d_band_centre_of_the_bonded_atoms_when_clean_eV": 1.44, "largest_move_of_a_slab_atom_Å": 0.27, "wavenumbers_cm-1": "98i 60 80 97 118 125 147 164 237 243 246 275 316 455 481 487 567 600 911 1019 1056 1086 1131 1179 1361 1377 1385 1406 1409 1431 1448 2514 2795 2853 2857 2901 2968 3263 3355", "structure_Å": "Hf1 0.00 0.00 2.06; C2 -0.37 3.12 2.99; H3 -0.38 3.94 3.74; H4 -1.30 3.14 2.41; H5 -0.41 2.16 3.61; N6 0.78 3.18 2.13; C7 1.98 3.38 2.94; H8 1.86 4.23 3.64; H9 2.23 2.48 3.55; H10 2.85 3.59 2.30; N11 1.96 -0.83 2.29; H12 1.96 -1.77 2.73; H13 2.72 -0.28 2.71; Hf(s) -2.01 1.12 -0.07; Hf(s) 1.05 2.19 0.12; Hf(s) 2.12 -0.92 0.00; Hf(s) -0.97 -1.97 -0.01; N(s) 0.06 0.10 -0.03"}}, "run_times": ["a search for a fragment's poses with the learned potential PET-MAD (93 atoms): 1,129 s on 16 vCPUs (Intel Xeon).", "a search for a step's saddles with the learned potential PET-MAD (93 atoms): 4,132 s on 16 vCPUs (Intel Xeon).", "rev-vdW-DF2 search for a saddle and its ends in our DFT code, with the learned potential PET-MAD choosing the steps (93 atoms): 2,523 s on 16 vCPUs (Intel Xeon).", "rev-vdW-DF2 relaxation of a slab in our DFT code (80 atoms): 41 s on 16 vCPUs (AMD EPYC).", "rev-vdW-DF2 single point on a slab in our DFT code, with a search for lower electronic states, 3 runs (80 to 93 atoms): 50 to 649 s each on 16 vCPUs (AMD EPYC, Intel Xeon).", "r²SCAN+rVV10 single point on a slab in our DFT code, with a search for lower electronic states, 2 runs (80 to 93 atoms): 185 to 261 s each on 16 vCPUs (AMD EPYC).", "optB88-vdW single point on a slab in our DFT code, with a search for lower electronic states, 2 runs (80 to 93 atoms): 68 to 111 s each on 16 vCPUs (AMD EPYC).", "RPBE single point on a slab in our DFT code, with a search for lower electronic states, 2 runs (80 to 93 atoms): 60 to 78 s each on 16 vCPUs (AMD EPYC).", "searches for saddles and their ends with a learned potential, and not DFT (93 atoms): 30 s on one shared H100.", "rev-vdW-DF2 force constants of an adsorbate by finite differences in our DFT code, 3 runs (93 atoms): 411 to 850 s each on 16 vCPUs (AMD EPYC, Intel Xeon)."]}